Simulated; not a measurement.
{"formula": "Cu2InAlS4", "space_group": "I-42m", "property": "point defect", "of": {"defect": "Si on Al's site"}, "method": {"name": "HSE06 supercell at one k-point, with the atoms held where r²SCAN left them after a search in PBEsol, and corrected for its size", "program": "VASP 6.6.1, with our DFT code for the band gap and the permittivities, and pydefect 0.10.1 for the correction", "known_error": "Twenty donors' levels were 0.13 eV from measured ones on average, but the eight deeper than 0.1 eV were 0.3 off and the worst 1.2."}, "notes": ["Charges from +1 to −1 were calculated, in a supercell of 48 atoms whose images lie 10.1 Å apart. There, at one mean-value k-point, away from Γ, VASP relaxed seven defect structures with PBEsol, and then, with r²SCAN, the best at each charge that the defect held. A relaxation stops, often at its first step in the second functional, once it is predicted to gain under 4 meV more in the first or 8 meV in the second, and that gain is counted. One that runs out of steps may have up to 50 meV left. The size correction (after Kumagai and Oba) uses a static permittivity of 8.7 to 9.8 by axis.", "Only the nearest neighbours are listed, so longer bonds may be left out.", "A shallow level's depth isn't the hybrid's own, since the model takes its mass and permittivity from the study in r²SCAN.", "The remaining notes are on the crystal's structure and ground state.", "r²SCAN puts Cu's and Ag's filled d levels too high, so such a compound's gap is typically 0.6 to 1.1 eV too narrow, and can close."], "values": {"host_band_gap_eV": 1.76, "stable_charges": [1, 0], "further_charges_may_be_stable": true, "transition_levels": [{"charges": "+1/0", "above_valence_band_eV": 1.73, "below_conduction_band_eV": 0.03, "kind": "shallow donor"}]}, "structure": {"cell": {"a": 5.416, "c": 10.739}, "sites": [["Cu", "4d", 0, 0.5, 0.25], ["In", "2a", 0, 0, 0], ["Al", "2b", 0, 0, 0.5], ["S", "8i", 0.2325, 0.2325, 0.3689]], "relaxed_in": "r²SCAN", "starting_structure": "a calculated one from the Alexandria database"}, "ground_state": {"method": "r²SCAN", "program": "our DFT code", "energy_above_hull_meV_per_atom": 4, "magnetic_order": "none"}, "notes_on_the_results": {"notes": ["VASP then ran HSE06 on three of the defect's structures and on the perfect cell, with the atoms held. Those are the states that were stable in r²SCAN or might become so, and the hybrid hasn't tested any other charge. The valence-band top is the perfect cell's highest level, moved by r²SCAN's step from its k-point to the true top, and the gap of 1.8 eV is HSE06's by our DFT code.", "As the Fermi level rises through the gap, the defect's charge goes from +1 to 0. (+1/0) is shallow: no deeper state of its electron was found, and a hydrogen-like model with a calculated band mass of 0.22 free-electron masses binds it by roughly 0.033 eV. No negative state was found to be stable in the gap (but no starting structure put a second electron into the first one's distortion).", "Counting from the valence-band top, the study from r²SCAN's energies, in the same gap, has (+1/0) at 1.64 eV. That study's energy at a charge of 0 isn't plain r²SCAN's, whose self-interaction tends to spread a carrier. The trapped electron's energy is taken from its orbital, as calculated in the same structure without that carrier. Not all of that study's levels are settled.", "At a charge of +1, it has 4 S at 2.17 Å, where Al had 4 S at 2.27 Å.", "These further numbers aren't settled. Another state at a charge of 0 isn't counted, since a carrier has a wide orbital, which in so small a cell gains too much by exchange with itself. If it is counted, then by HSE06's own states, at +1 and 0, (+1/0) lies 0.14 eV inside the conduction band. The energy of so spread an electron depends on the cell. At its one k-point, the perfect crystal's lowest empty level lies 0.85 eV above the conduction-band bottom, and the electron gains up to 0.14 eV by exchange with itself."]}, "run_times": {"this_property": ["Our DFT code, r²SCAN single point (8 atoms, 75 k-points): 8 s on 4 vCPUs (AMD EPYC).", "Our DFT code, HSE06 single point with band energies (8 atoms, 5×5×5 k-mesh, bands at 1 k-point): 44 s on 16 vCPUs (AMD EPYC).", "Our DFT code, r²SCAN single point with band energies (8 atoms, 147 k-points, bands at 4 k-points): 9 s on 4 vCPUs (AMD EPYC).", "Our DFT code, r²SCAN DFPT Γ-point phonons, permittivity and Born charges with their ground state (8 atoms, 147 k-points, 9×9×9 k-mesh for the density and further k-points of its own for the field's response): 49 s on 16 vCPUs (AMD EPYC).", "pydefect, finite-size charge corrections, 14 runs: 2 to 3 s each on 4 vCPUs, summing to 30 s.", "Its runs, timed or not, include those on the perfect crystal, and the semilocal search for the defect's structures."]}}